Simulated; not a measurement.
{"formula": "Cs2TlIrBr6", "space_group": "Fm-3m", "property": "refractive index and optical absorption", "method": {"name": "r²SCAN with spin–orbit coupling, by independent particles, with the shift that would give HSE06's gap without the coupling, and without excitons, local fields or phonons", "program": "dft", "known_error": "In our tests it missed 15 measured gaps of compounds of Tl, Pb or Bi by 0.4 eV on average, mostly too low, and eight refractive indices were 4% too high."}, "notes": ["Each transition is smeared by 0.1 eV, which limits how well an onset is placed.", "If this gap lies between the filled and the empty d levels of Ir, excitations within that shell can absorb light far below it.", "In our tests on five halides of Tl or Pb, HSE06's gap with the coupling was 0.4 to 1.0 eV narrower than the measured one.", "The remaining notes are on the crystal's structure and ground state.", "In our tests on compounds of Rh, Ir, Pd, Pt or Au with oxygen or a halogen, the gap in r²SCAN+rVV10 was typically 30 to 50% narrower than HSE06's, which may itself be too wide.", "With spin–orbit coupling a gap in r²SCAN+rVV10 is usually too narrow, so it needn't be nearer the real one than the gap without."], "caution": "Some of these results are doubtful; see the notes after them.", "values": {"refractive_index_at_long_wavelengths": 2.14, "electronic_permittivity": 4.58, "refractive_index_at_589_nm": 2.3, "abbe_number": null, "onset_of_direct_absorption_at_1_per_μm_eV": 2.59, "onset_above_band_gap_eV": 0.24, "onset_of_direct_absorption_at_10_per_μm_eV": 3.14, "direct_absorption_at_589_nm_per_μm": 0, "efficiency_of_an_ideal_solar_cell_0.5_μm_thick_by_direct_absorption_percent": 8.5}, "structure": {"cell": {"a": 11.093}, "sites": [["Cs", "8c", 0.25, 0.25, 0.25], ["Tl", "4a", 0, 0, 0], ["Ir", "4b", 0.5, 0.5, 0.5], ["Br", "24e", 0.2749, 0, 0]], "relaxed_in": "r²SCAN+rVV10", "starting_structure": "a calculated one from the Open Quantum Materials Database"}, "ground_state": {"method": "r²SCAN+rVV10", "program": "dft", "energy_above_hull_meV_per_atom": 14, "magnetic_order": "none"}, "notes_on_the_results": {"notes": ["Every transition is moved up by 0.95 eV, which without the coupling would make the least direct gap 2.84 eV, as in HSE06. The coupling narrows r²SCAN's least direct gap by 0.38 eV, to 1.51 eV, which the shift makes 2.46 eV. It narrows r²SCAN's band gap by 0.39 eV, and the same change turns the 2.74 eV in HSE06 into 2.35 eV.", "Up to 9 eV, the mean ε₂, smoothed by 0.1 eV, has peaks of 6.8 at 4.0 eV and 3.3 at 6.1 eV.", "The index rises by 0.1809 from 656 to 486 nm, for an Abbe number of 7.2, which doesn't count, since the crystal absorbs at or near those wavelengths.", "Sunlight (AM1.5G) offers 8.2 mA/cm² above the band gap of 2.35 eV, of which a film 500 nm thick on a mirror, with no reflection at its front, absorbs 4.6 by direct transitions. With only the radiative loss of a perfect absorber with that gap, a film's efficiency would be 8.5%.", "Without the coupling, by the same functional and shift, absorption would reach 1 per μm at 2.86 eV, which is 0.12 eV above its band gap of 2.74 eV; the index at 589 nm would be 2.27; the Abbe number would be 8.6; a film's efficiency would be 5.6%."]}, "run_times": {"this_property": ["r²SCAN single point, 2 runs (10 atoms): 10 s (3×3×3 k-mesh) and 10 s (5×5×5 k-mesh) on 4 vCPUs (Intel Xeon).", "r²SCAN single point with band energies, 4 runs (10 atoms, 3×3×3 k-mesh): from 9 s (bands at 15 k-points) to 13 s (bands at 22 k-points) on 4 vCPUs (Intel Xeon), summing to 42 s.", "HSE06 single point with band energies (10 atoms, 3×3×3 k-mesh, bands at 5 k-points): 18 s on 16 vCPUs (Intel Xeon).", "r²SCAN+SOC single point with band energies (10 atoms, 3×3×3 k-mesh, with a search for the band edges over many further k-points): 10 s on 16 vCPUs (Intel Xeon).", "r²SCAN+SOC single point with independent-particle optics (10 atoms, 4×4×4 k-mesh, 24×24×24 k-mesh for the optics, 218 bands): 23 min on 16 vCPUs (Intel Xeon).", "r²SCAN single point with independent-particle optics (10 atoms, 4×4×4 k-mesh, 24×24×24 k-mesh for the optics, 109 bands): 2.2 min on 16 vCPUs (Intel Xeon).", "r²SCAN single point with independent-particle optics (10 atoms, 4×4×4 k-mesh, 109 bands, k·p interpolation between the k-points): 25 s on 4 vCPUs (Intel Xeon).", "Together these used 7.0 vCPU-hours."]}}